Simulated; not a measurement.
{"formula": "Ti2Fe2RhIrAl2", "space_group": "P-4m2", "property": "Bader charges", "method": {"name": "r²SCAN, with Bader's analysis of the density", "program": "our DFT code", "known_error": "In our tests on over 100 crystals, our DFT code's and VASP's mean charges of an element differed by 0.01 e in the median, and by about 0.3 e at most, in perchlorates, where our DFT code's match a calculation with all the electrons."}, "notes": ["Sites are numbered by element in the order of the structure's list, and are given only where an element's atoms differ by 0.05 e or more.", "A Bader charge is not an oxidation state: in a salt it's usually smaller, and in an alloy it also counts how the atoms share the space.", "Our own script averages the atoms' charges, and gives any maximum of the density on a bond between two like atoms of a non-metal or metalloid to those atoms.", "The values leave out spin–orbit coupling.", "The remaining notes are on the crystal's structure and ground state.", "In an intermetallic compound, boride, carbide or silicide of a transition metal, the gap in r²SCAN can be too wide as well as too narrow."], "structure": {"cell": {"a": 4.197, "c": 5.935}, "sites": [["Ti", "2g", 0, 0.5, 0.249], ["Fe", "1a", 0, 0, 0], ["Fe", "1c", 0.5, 0.5, 0.5], ["Rh", "1b", 0.5, 0.5, 0], ["Ir", "1d", 0, 0, 0.5], ["Al", "2g", 0, 0.5, 0.7508]], "relaxed_in": "r²SCAN", "starting_structure": "a calculated one from the Open Quantum Materials Database"}, "values": {"mean_charges_e": {"Ti": 1.48, "Fe": -0.81, "Rh": -2.34, "Ir": -2.89, "Al": 1.94}, "charges_of_unlike_sites_e": {"Fe1": -0.86, "Fe2": -0.75}, "mean_basin_volumes_Å3": {"Ti": 8.7, "Fe": 14.7, "Rh": 22.0, "Ir": 24.8, "Al": 5.5}}, "ground_state": {"method": "r²SCAN", "program": "our DFT code", "energy_above_hull_meV_per_atom": 0, "magnetic_order": "none"}, "run_times": {"this_property": ["Our DFT code, r²SCAN single point with Bader charges (8 atoms, 392 k-points): 22 s on 4 vCPUs (AMD EPYC)."]}}